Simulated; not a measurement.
{"formula": "Y2NiIr2", "space_group": "C2/c", "property": "optical response and colour of a metal", "method": {"name": "r²SCAN", "program": "dft", "known_error": "In our tests on 21 metals, its reflectance near 633 nm missed the measured one by 4 percentage points in the median, but by 19 to 28 in copper, TiN and AuAl₂, and in an earlier test by 38 in VN."}, "notes": ["The spectrum is that of independent particles, without local fields or spin–orbit coupling. The free electrons' damping isn't calculated, but taken as 0.1 eV. The transitions between bands are smeared by 0.1 eV, and their lifetimes, which would smooth peaks and dips, are left out.", "A reflectance is a flat surface's at normal incidence, and the colour is that of its mirror reflection in daylight. They and ε are means over polarisations. The film is free-standing and has that mean ε, and the sunlight is AM1.5G. The sphere is far smaller than the wavelength, and a value for a range is a mean over photon energy.", "The lowest plasmon is taken as the first energy at which ε₁ rises through zero with an ε₂ under 2, or under 5 if that zero is sharp. The strongest peak of energy loss can lie far higher. Over 8 eV ε₁ often grazes zero, so the plasmon can be many eV wide, and another zero could have counted. Its energy hasn't been tested against measurement."], "structure": {"cell": {"a": 9.45, "b": 5.348, "c": 7.846, "beta": 104.81}, "sites": [["Y", "8f", 0.1485, 0.139, 0.1514], ["Ni", "4e", 0, 0.6439, 0.25], ["Ir", "8f", 0.1307, 0.3678, 0.504]], "relaxed_in": "r²SCAN", "starting_structure": "a calculated one from the Alexandria database"}, "values": {"unscreened_plasma_energy_of_free_electrons_eV": 2.7, "least_unscreened_plasma_energy_over_polarisations_eV": 2.5, "polarisation_of_plasmon_and_onset": "in the direction in which the crystal conducts best", "lowest_plasmon_eV": 13.09, "interband_onset_eV": null, "reflectance_percent": {"450 nm": 49, "550 nm": 53, "633 nm": 54, "650 nm": 55}, "permittivity_at_633_nm": {"ε1": -1.3, "ε2": 19}, "interband_ε2": {"0.5 eV": 65, "0.75 eV": 51, "1 eV": 37, "1.25 eV": 34, "1.5 eV": 30, "2 eV": 19, "3 eV": 13, "5 eV": 8.4}, "plasmonic_quality_−ε1/ε2_at_633_nm": 0.07, "colour_CIELAB": {"L*": 78, "a*": -1, "b*": 3, "C*": 4}, "sunlight_absorbed_by_an_opaque_piece_percent": 42, "daylight_through_a_10_nm_film_percent": 24, "width_of_hyperbolic_range_eV": 0.0, "absorption_of_a_small_sphere_in_water_um2_per_um3": {"400 to 700 nm": 16, "700 to 1350 nm": 4.6}, "mean_interband_ε2_from_800_to_2500_nm": 42}, "ground_state": {"method": "r²SCAN", "program": "dft", "energy_above_hull_meV_per_atom": 86, "magnetic_order": "none"}, "notes_on_the_results": {"notes": ["The free electrons' plasma energy is 2.70 eV (2.9 at 15° from a, 2.7 at 30° from c and 2.5 along b). The plasmon is given for light polarised in the direction in which the crystal conducts best. That polarisation's ε₁ first rises through zero at 0.62 eV, but with an ε₂ of 69 that is too damped to count as a plasmon. The lowest zero that is sharp, or has little loss, is the plasmon at 13.09 eV.", "For light polarised in the direction in which the crystal conducts best, the ε₂ of the transitions between bands is already over 1 at 0.3 eV, the lowest energy that is looked at, so no onset is given. A clear window, in which it stays under 1 just above the plasmon, is looked for only where the plasmon lies under 5 eV.", "At 633 nm, by axis, ε is −8.1 + 21i at 14° from c, 1.5 + 20i along b and 2.5 + 17i at 29° from a. Depending on the polarisation, the reflectance runs from 49 to 63%, a contrast of 14 points.", "The absorption of a small sphere of it in water has no strong, clear peak between 0.5 and 5 eV, but rises to 63 μm² per μm³ by 5 eV. The sphere's plasmon needs ε₁ near −3.5 and a small ε₂.", "From 0.49 eV to 3.80 eV, ε₁ is negative for one polarisation and positive for another. But to count as hyperbolic it has to be larger in size than ε₂ in both, and no such range is 0.05 eV wide. Within that stretch it comes nearest at 2.12 eV, where ε is −6.3 + 18i at 18° from c and 4.9 + 18i at 33° from a."]}, "run_times": {"this_property": ["r²SCAN single point with independent-particle optics (10 atoms, 320 k-points, 160-point k-mesh for the optics, 181 bands, k·p interpolation between the k-points): 88 s on 16 vCPUs (Intel Xeon)."]}}